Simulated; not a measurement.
{"formula": "Ca3MgZn4", "space_group": "P4/mmm", "property": "electric field gradients and quadrupole couplings", "method": {"name": "r²SCAN", "program": "dft", "known_error": "In our tests on 74 crystals, 83 quadrupole couplings of various elements lay typically 10% from the measured ones, and within 25% four times in five, though small ones can be far off."}, "notes": ["The gradients are for atoms at rest. Vzz is the tensor's principal value of largest size. A coupling is the size of eQVzz/h, for the isotope's tabulated quadrupole moment Q (Stone, IAEA, INDC(NDS)-0833, 2021). A site's number counts its element's sites in the structure's order."], "caution": "Some of these results are doubtful; see the notes after them.", "values": {"sites": {"Ca1": {"Vzz_1e21_V_per_m2": -0.57, "asymmetry": 0.0, "isotope": "43Ca", "quadrupole_coupling_size_MHz": 0.567, "highest_NQR_line_MHz": 0.122}, "Ca2": {"Vzz_1e21_V_per_m2": -0.76, "asymmetry": 0.0, "isotope": "43Ca", "quadrupole_coupling_size_MHz": 0.749, "highest_NQR_line_MHz": 0.161}, "Mg": {"Vzz_1e21_V_per_m2": -0.1, "asymmetry": 0.0, "isotope": "25Mg", "quadrupole_coupling_size_MHz": 0.458, "highest_NQR_line_MHz": 0.137}, "Zn1": {"Vzz_1e21_V_per_m2": 0.67, "asymmetry": 0.0, "Vzz_axis": "along c", "isotope": "67Zn", "quadrupole_coupling_size_MHz": 1.97, "highest_NQR_line_MHz": 0.59}, "Zn2": {"Vzz_1e21_V_per_m2": -2.52, "asymmetry": 0.0, "Vzz_axis": "along c (towards a neighbouring Zn)", "isotope": "67Zn", "quadrupole_coupling_size_MHz": 7.42, "highest_NQR_line_MHz": 2.23}}}, "structure": {"cell": {"a": 3.555, "c": 14.289}, "sites": [["Ca", "1a", 0, 0, 0], ["Ca", "2g", 0, 0, 0.2617], ["Mg", "1b", 0, 0, 0.5], ["Zn", "2h", 0.5, 0.5, 0.1306], ["Zn", "2h", 0.5, 0.5, 0.4007]], "relaxed_in": "r²SCAN", "starting_structure": "a calculated one from the Alexandria database"}, "ground_state": {"method": "r²SCAN", "program": "dft", "energy_above_hull_meV_per_atom": 81, "magnetic_order": "none"}, "notes_on_the_results": {"notes": ["At Ca1, Ca2 and Mg, a coarser mesh of k-points may change the gradient by up to a quarter, or by 0.04 × 10²¹ V/m² where it is small."]}, "run_times": {"this_property": ["r²SCAN single point with electric field gradients (8 atoms, 2,048 k-points): 15 s on 16 vCPUs (Intel Xeon).", "r²SCAN single point with electric field gradients (8 atoms, 972 k-points): 33 s on 4 vCPUs (Intel Xeon).", "Together these used 6.2 vCPU-minutes."]}}